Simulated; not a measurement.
{"formula": "Gd2Ti3Ge4", "space_group": "Pnma", "property": "orbital make-up of the electronic states", "method": {"name": "r²SCAN, with Löwdin's projections of the states", "program": "our DFT code", "known_error": "In our tests on 61 crystals, our DFT code and VASP agreed within 0.05 eV on a centre and 1 point on a share nine times in ten, but another choice of orbitals often changes a share by 10 to 60% of itself, and typically moves a centre by 0.1 eV, or by 0.3 for an early metal's d and 0.7 for a metal's p."}, "notes": ["Our DFT code projects the states on free atoms' orbitals, made orthogonal by Löwdin's method, and our own script averages over energy, so counts and shares are approximate.", "A shell's centre is the mean energy of the middle 80% of its filled states, over all its element's atoms, and its marks are the means around their 10% and 90% points. Its count includes its share of the bonds, so a formally empty shell has one too.", "r²SCAN puts Gd's filled 4f states about 3 eV too high, and its empty ones too low.", "Energies are from the Fermi level, and states are counted down to −12 eV, or −17 for Gd 5d, Ti 3d, Ge 4s and Ge 4p. A shell may have gaps between its marks, so its centre is a mean and needn't be a level. Weight in a distant band can pull a mark far out, and the centre too.", "Densities of states are of both spins, and are converged to about 5%, except beside narrow peaks and in dips. Those at the Fermi level are averaged over about 0.1 eV, so beside a steep edge they take in its tail.", "The rest of the states lies in shells that aren't named, such as most elements' outer s, or in no orbital, as between the atoms. Most metals' empty p shells aren't projected on, so their neighbours' counts and shares take in part of that weight.", "The d shell of Gd is wide enough to take in part of the neighbours' states, so its weight in the filled states and at the Fermi level can be too high.", "These states are calculated without spin–orbit coupling, which would split Gd 4f.", "The remaining notes are on the crystal's structure and ground state.", "r²SCAN can give a metal moments that are too large, or that the real one lacks, and can choose the wrong order."], "structure": {"cell": {"a": 7.04, "b": 13.524, "c": 7.205}, "sites": [["Gd", "8d", -0.0047, 0.0959, 0.1722], ["Ti", "4c", 0.3298, 0.25, 0.9891], ["Ti", "8d", 0.1589, 0.1262, 0.6693], ["Ge", "4c", 0.1885, 0.25, 0.3726], ["Ge", "4c", 0.4606, 0.25, 0.6339], ["Ge", "8d", 0.172, 0.5434, 0.4552]], "relaxed_in": "r²SCAN", "starting_structure": "a calculated one from the Open Quantum Materials Database"}, "values": {"filled_shells": {"Gd 5d": {"electrons_per_atom": 2.3, "centre_eV": -2.48, "lower_mark_eV": -7.8, "upper_mark_eV": -0.5}, "Gd 4f": {"electrons_per_atom": 7.0, "centre_eV": -4.98, "lower_mark_eV": -5.0, "upper_mark_eV": -4.9}, "Ti 3d": {"electrons_per_atom": 2.9, "centre_eV": -1.55, "lower_mark_eV": -4.6, "upper_mark_eV": -0.3}, "Ge 4s": {"electrons_per_atom": 1.3, "centre_eV": -8.74, "lower_mark_eV": -10.2, "upper_mark_eV": -6.2}, "Ge 4p": {"electrons_per_atom": 3.1, "centre_eV": -2.65, "lower_mark_eV": -5.1, "upper_mark_eV": -1.1}}, "states_at_the_fermi_level_per_eV_per_atom": 0.5, "mean_states_per_eV_per_atom_in_ranges_from_the_fermi_level": {"−1.5 to 0 eV": 0.62, "−0.3 to 0 eV": 0.53, "0 to 0.3 eV": 0.43, "0 to 1.5 eV": 0.65}, "shares_at_the_fermi_level_percent": {"Ti 3d": 61, "Gd 5d": 17, "Ge 4p": 15, "Gd 4f": 1, "Ge 4s": 1, "the rest": 4}, "states_at_the_fermi_level_per_eV_per_atom_of_its_element": {"Gd 5d": 0.39, "Gd 4f": 0.032, "Ti 3d": 0.91, "Ge 4s": 0.011, "Ge 4p": 0.16}}, "ground_state": {"method": "r²SCAN", "program": "our DFT code", "energy_above_hull_meV_per_atom": 0, "magnetic_order": "ferromagnetic"}, "notes_on_the_results": {"notes": ["Within 1.5 eV of the Fermi level the density of states, per eV and atom and averaged over about 0.1 eV, is highest (0.89) at the upper end of that range. Within 1.5 eV of the Fermi level it is lowest (0.41) at +0.15 eV."]}, "run_times": {"this_property": ["Our DFT code, r²SCAN single point with density of states (36 atoms, 75 k-points, 450-point k-mesh for the density of states, spin-polarised): 9.5 min on 16 vCPUs (Intel Xeon)."]}}